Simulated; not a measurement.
{"formula": "Pt2RhSn", "space_group": "P4/mmm", "property": "orbital make-up of the electronic states", "method": {"name": "r²SCAN, with Löwdin's projections of the states", "program": "our DFT code", "known_error": "In our tests on 61 crystals, our DFT code and VASP agreed within 0.05 eV on a centre and 1 point on a share nine times in ten, but another choice of orbitals often changes a share by 10 to 60% of itself, and typically moves a centre by 0.1 eV, or by 0.3 for an early metal's d and 0.7 for a metal's p."}, "notes": ["Our DFT code projects the states on free atoms' orbitals, made orthogonal by Löwdin's method, and our own script averages over energy, so counts and shares are approximate.", "A shell's centre is the mean energy of the middle 80% of its filled states, over all its element's atoms, and its marks are the means around their 10% and 90% points. Its count includes its share of the bonds, so a formally empty shell has one too.", "Energies are from the Fermi level, and states are counted down to −12 eV, or −17 for Sn 5s and Sn 5p. A shell may have gaps between its marks, so its centre is a mean and needn't be a level. Weight in a distant band can pull a mark far out, and the centre too.", "Densities of states are of both spins, and are converged to about 5%, except beside narrow peaks and in dips. Those at the Fermi level are averaged over about 0.1 eV, so beside a steep edge they take in its tail.", "The rest of the states lies in shells that aren't named, such as most elements' outer s, or in no orbital, as between the atoms. Most metals' empty p shells aren't projected on, so their neighbours' counts and shares take in part of that weight.", "These states are calculated without spin–orbit coupling, which would split Pt 5d and Sn 5p."], "values": {"filled_shells": {"Pt 5d": {"electrons_per_atom": 9.0, "centre_eV": -3.5, "lower_mark_eV": -5.7, "upper_mark_eV": -1.2}, "Rh 4d": {"electrons_per_atom": 8.4, "centre_eV": -2.33, "lower_mark_eV": -5.2, "upper_mark_eV": -0.7}, "Sn 5s": {"electrons_per_atom": 1.4, "centre_eV": -7.88, "lower_mark_eV": -10.3, "upper_mark_eV": -0.8}, "Sn 5p": {"electrons_per_atom": 2.5, "centre_eV": -4.93, "lower_mark_eV": -7.2, "upper_mark_eV": -1.8}}, "states_at_the_fermi_level_per_eV_per_atom": 0.65, "mean_states_per_eV_per_atom_in_ranges_from_the_fermi_level": {"−1.5 to 0 eV": 1.06, "−0.3 to 0 eV": 0.63, "0 to 0.3 eV": 0.59, "0 to 1.5 eV": 0.38}, "shares_at_the_fermi_level_percent": {"Pt 5d": 53, "Rh 4d": 45, "Sn 5p": 1, "the rest": 2}, "states_at_the_fermi_level_per_eV_per_atom_of_its_element": {"Pt 5d": 0.69, "Rh 4d": 1.16, "Sn 5s": 0.008, "Sn 5p": 0.014}}, "structure": {"cell": {"a": 3.953, "c": 4.057}, "sites": [["Pt", "2e", 0, 0.5, 0.5], ["Rh", "1a", 0, 0, 0], ["Sn", "1c", 0.5, 0.5, 0]], "relaxed_in": "r²SCAN", "starting_structure": "a calculated one from the Open Quantum Materials Database"}, "ground_state": {"method": "r²SCAN", "program": "our DFT code", "energy_above_hull_meV_per_atom": 0, "magnetic_order": "none"}, "repeats": [{"of": "the analysis of the shells", "report": ["Our own script projected VASP's r²SCAN states of our DFT code's structure on free atoms' orbitals, made orthogonal by Löwdin's method, so counts and shares are approximate.", "Filled states per atom, of the shells that this analysis covers, with their centre, and in brackets their mean energies around the 10% and the 90% mark: Pt 5d, 8.9 electrons at −3.50 eV (−5.70 to −1.19); Rh 4d, 8.3 electrons at −2.32 eV (−5.16 to −0.65); Sn 5s, 1.4 electrons at −7.82 eV (−10.32 to −0.81); Sn 5p, 2.5 electrons at −4.92 eV (−7.23 to −1.79).", "Energies are from the Fermi level, and states are counted down to −12 eV, or −17 for Sn 5s and Sn 5p. A shell may have gaps between its marks, and a little weight in a distant band can pull either one far out."]}, {"of": "the analysis of the Fermi level", "report": ["Our own script projected VASP's r²SCAN states of our DFT code's structure on free atoms' orbitals, made orthogonal by Löwdin's method, so counts and shares are approximate.", "States at the Fermi level, per eV and per atom of each element: Pt 5d 0.685, Rh 4d 1.163, Sn 5s 0.008 and Sn 5p 0.014. So the states there are 53% Pt 5d, 45% Rh 4d, 1% Sn 5p and 2% in other orbitals.", "All the states, of both spins, per eV and atom: 0.650 at the Fermi level. Below it they average 0.631 over 0.3 eV and 1.067 over 1.5 eV, and above it 0.588 and 0.382.", "Within 1.5 eV of the Fermi level, and averaged over about 0.1 eV, that density is highest (2.12) at the lower end of that range. It is lowest (0.13) at +0.75 eV."]}], "notes_on_the_results": {"notes": ["Within 1.5 eV of the Fermi level the density of states, per eV and atom and averaged over about 0.1 eV, is highest (2.11) at the lower end of that range. Within 1.5 eV of the Fermi level it is lowest (0.13) at +0.75 eV."]}, "run_times": {"this_property": ["Our DFT code, r²SCAN single point with density of states (4 atoms, 9×9×9 k-mesh, 4,624-point k-mesh for the density of states): 20 s on 4 vCPUs (AMD EPYC)."]}}